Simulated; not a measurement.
{"formula": "K3SbBr2F6", "space_group": "C2/m", "property": "spin–orbit splittings at the band edges", "method": {"name": "r²SCAN with spin–orbit coupling", "program": "dft", "known_error": "In our tests on 11 semiconductors with no atom heavier than tellurium, r²SCAN's split-off energies were typically 5% under the measured ones (in Carrier and Wei, arXiv:cond-mat/0403409), while its gaps are usually too narrow, and its spin splittings have had only one test against measurement (Sakano et al., arXiv:1205.3005)."}, "notes": ["The bands, and so the gap, were made self-consistent with spin–orbit coupling, with no atom moved.", "The crystal has an inversion, which with time reversal keeps every level twofold, so no band's spins are split.", "The remaining notes are on the crystal's structure and ground state.", "The gap of a halide in r²SCAN is typically 25 to 35% too narrow, by our tests."], "caution": "Some of these results are doubtful; see the notes after them.", "structure": {"cell": {"a": 15.821, "b": 7.642, "c": 4.993, "beta": 93.89}, "sites": [["K", "2a", 0, 0, 0], ["K", "4f", 0.25, 0.25, 0.5], ["Sb", "2d", 0, 0.5, 0.5], ["Br", "4i", 0.1972, 0, -0.0044], ["F", "4i", 0.386, 0, 0.6023], ["F", "8j", 0.0301, 0.3208, 0.75]], "relaxed_in": "r²SCAN", "starting_structure": "a calculated one from the Alexandria database"}, "values": {"r²SCAN_gap_without_the_coupling_eV": 2.97, "r²SCAN_gap_with_the_coupling_eV": 2.91, "valence_top_at": "Γ", "conduction_bottom_at": "Γ", "valence_spin_splitting_meV": 0, "valence_spin_splitting_coefficient_α_eV_Å": 0, "conduction_spin_splitting_meV": 0, "conduction_spin_splitting_coefficient_α_eV_Å": 0}, "ground_state": {"method": "r²SCAN", "program": "dft", "energy_above_hull_meV_per_atom": 61, "magnetic_order": "none"}, "notes_on_the_results": {"notes": ["Without the coupling, the valence edge at Γ has three levels within 518 meV. With it, the second pair of levels there lies 381 meV lower than the first, and the third 648 meV lower. The closest fit to one threefold level has a split-off energy of 312 meV. That doesn't count as a value, since levels so far apart may be unrelated, and fit by chance.", "Without the coupling, the conduction edge isn't a threefold level that lies clear of the other bands, so it gets no split-off energy."]}, "run_times": {"this_property": ["r²SCAN+SOC single point with band energies (12 atoms, 36 k-points, with a search for the band edges over many further k-points): 17 s on 16 vCPUs (Intel Xeon)."]}}